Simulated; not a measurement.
{"formula": "YPd4In", "space_group": "F-43m", "property": "optical response and colour of a metal", "method": {"name": "r²SCAN", "program": "dft", "known_error": "In our tests on 21 metals, its reflectance near 633 nm missed the measured one by 4 percentage points in the median, but by 19 to 28 in copper, TiN and AuAl₂, and in an earlier test by 38 in VN."}, "notes": ["The spectrum is that of independent particles, without local fields or spin–orbit coupling. The free electrons' damping isn't calculated, but taken as 0.1 eV. The transitions between bands are smeared by 0.1 eV, and their lifetimes, which would smooth peaks and dips, are left out.", "A reflectance is a flat surface's at normal incidence, and the colour is that of its mirror reflection in daylight. They and ε are means over polarisations. The film is free-standing and has that mean ε, and the sunlight is AM1.5G. The sphere is far smaller than the wavelength, and a value for a range is a mean over photon energy. The dip is the lowest clear local minimum from 390 to 750 nm, and its place is only rough.", "The lowest plasmon is taken as the first energy at which ε₁ rises through zero with an ε₂ under 2, or under 5 if that zero is sharp. The strongest peak of energy loss can lie far higher. Over 8 eV ε₁ often grazes zero, so the plasmon can be many eV wide, and another zero could have counted. Its energy hasn't been tested against measurement."], "values": {"unscreened_plasma_energy_of_free_electrons_eV": 3.59, "lowest_plasmon_eV": 9.24, "interband_onset_eV": null, "reflectance_percent": {"450 nm": 50, "550 nm": 64, "633 nm": 56, "650 nm": 57}, "permittivity_at_633_nm": {"ε1": -2.8, "ε2": 20}, "dip_in_reflectance": {"wavelength_nm": 620, "reflectance_percent": 56}, "interband_ε2": {"0.5 eV": 46, "0.75 eV": 79, "1 eV": 52, "1.25 eV": 37, "1.5 eV": 27, "2 eV": 21, "3 eV": 9.9, "5 eV": 7.6}, "plasmonic_quality_−ε1/ε2_at_633_nm": 0.14, "colour_CIELAB": {"L*": 82, "a*": -7, "b*": 10, "C*": 12}, "sunlight_absorbed_by_an_opaque_piece_percent": 38, "daylight_through_a_10_nm_film_percent": 23, "absorption_of_a_small_sphere_in_water_um2_per_um3": {"400 to 700 nm": 19, "700 to 1350 nm": 4.5}, "mean_interband_ε2_from_800_to_2500_nm": 50}, "structure": {"cell": {"a": 7.55}, "sites": [["Y", "4a", 0, 0, 0], ["Pd", "16e", 0.6245, 0.6245, 0.6245], ["In", "4c", 0.25, 0.25, 0.25]], "relaxed_in": "r²SCAN", "starting_structure": "a calculated one from the Alexandria database"}, "ground_state": {"method": "r²SCAN", "program": "dft", "energy_above_hull_meV_per_atom": 96, "magnetic_order": "none"}, "notes_on_the_results": {"notes": ["The mean ε₁ first rises through zero at 0.47 eV, but with an ε₂ of 57 that is too damped to count as a plasmon. The lowest zero that is sharp, or has little loss, is the plasmon at 9.24 eV.", "Up to 8 eV, the mean ε₂ of the transitions between bands has local peaks of 79 at 0.8 eV and 11 at 4.3 eV. It is already over 1 at 0.3 eV, the lowest energy that is looked at, so no onset is given. A clear window, in which it stays under 1 just above the plasmon, is looked for only where the plasmon lies under 5 eV.", "The absorption of a small sphere of it in water has no strong, clear peak between 0.5 and 5 eV, but rises to 67 μm² per μm³ by 5 eV. The sphere's plasmon needs ε₁ near −3.5 and a small ε₂."]}, "run_times": {"this_property": ["r²SCAN single point with independent-particle optics (6 atoms, 8×8×8 k-mesh, 107 bands, k·p interpolation between the k-points): 90 s on 4 vCPUs (Intel Xeon)."]}}